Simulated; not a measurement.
{"formula": "Ta4AlC3", "space_group": "P6_3/mmc", "property": "relaxed structure and ground state", "method": {"name": "r²SCAN+rVV10", "program": "dft", "spin_orbit_shift_from": {"band gap": "r²SCAN+rVV10+SOC", "formation energy": "r²SCAN+rVV10+SOC"}, "in_general": "The crystal is relaxed with density functional theory in a plane-wave PAW code, using r²SCAN+rVV10, with spin. That is r²SCAN, a meta-GGA functional, with the nonlocal rVV10 term for dispersion forces. DFT starts from a learned potential's guess (PET-MAD or PET-OMat) where that lies near the starting structure, and from the starting structure too where the guess goes far. A few collinear magnetic orders are tried wherever a moment survives, and the relaxation keeps the starting symmetry unless such an order lowers it. All this is at 0 K, for perfectly ordered crystals, without zero-point energy, spin–orbit coupling or a Hubbard U.", "caveats": ["Two forms have this group. This is α, of the Ti₄AlN₃ type, and β is calculated apart."]}, "values": {"volume_Å3_per_atom": 12.7, "density_g_per_cm3": 12.86, "formation_energy_eV_per_atom": -0.678, "cohesive_energy_eV_per_atom": 8.21, "band_gap_eV": 0.0, "formation_energy_with_spin_orbit_eV_per_atom": -0.675, "band_gap_with_spin_orbit_eV": 0.0, "magnetic_order": "none"}, "structure": {"cell": {"a": 3.119, "c": 24.125}, "sites": [["Ta", "4e", 0, 0, 0.1575], ["Ta", "4f", "1/3", "2/3", 0.0553], ["Al", "2c", "1/3", "2/3", 0.25], ["C", "2a", 0, 0, 0], ["C", "4f", "1/3", "2/3", 0.6079]], "relaxed_in": "r²SCAN+rVV10", "starting_structure": "a measured one from the Crystallography Open Database", "before_relaxation": {"space_group": "P6_3/mmc", "cell": {"a": 3.112, "c": 24.111}, "sites": [["Ta", "4e", 0, 0, 0.158], ["Ta", "4f", "1/3", "2/3", 0.0548], ["Al", "2c", "1/3", "2/3", 0.25], ["C", "2a", 0, 0, 0], ["C", "4f", "1/3", "2/3", 0.6079]]}}, "measured": ["Measured at an unlisted temperature: a = 3.112 Å and c = 24.111 Å (Etzkorn et al., Inorganic Chemistry, 2007; COD 4307746). The relaxed volume is 0.5% larger. In the measured cell, the relaxed fractional coordinates put every atom within 0.02 Å of its measured place."], "notes_on_the_results": {"notes": ["Relaxed Ta₄AlC₃: space group P6_3/mmc, 16 atoms in the primitive cell, 12.70 Å³ per atom, 12.86 g/cm³", "Neighbours: Ta1 has 3 C at 2.16 Å, 3 Al at 2.87 Å and 9 Ta (3 at 3.05 and 6 at 3.12 Å). Ta2 has 6 C (3 at 2.20 and 3 at 2.24 Å) and 12 Ta (3 at 3.05, 6 at 3.12 and 3 at 3.22 Å) [TaC₆ octahedron]. Al has 6 Ta at 2.87 Å and 6 Al at 3.12 Å [anticuboctahedron]. C1 has 6 Ta at 2.24 Å. C2 has 6 Ta (3 at 2.16 and 3 at 2.20 Å).", "Formation energy: −0.678 eV per atom, from bcc Ta (space group Im-3m), fcc Al (space group Fm-3m) and graphite (space group P6_3/mmc).", "Magnetism: no moments. No lower state came from starting with parallel spins.", "Band gap (r²SCAN+rVV10): none, so it is a metal. The density of states at the Fermi level, averaged over about 0.1 eV, is 0.35 per eV per atom.", "In r²SCAN+rVV10 it is a metal with spin–orbit coupling and without it. The coupling lowers the density of states at the Fermi level by 0.01 per eV per atom, to 0.34.", "In r²SCAN+rVV10 the coupling raises the formation energy by 0.003 eV per atom, to −0.675."]}, "run_times": {"this_calculation": ["r²SCAN+rVV10 single point, 2 runs (16 atoms): 14 s (242 k-points, light settings) and 31 s (64 k-points, spin-polarised) on 4 vCPUs (Intel Xeon).", "r²SCAN+rVV10 single point, 3 runs (16 atoms): from 7 s (512 k-points) to 19 s (242 k-points, spin-polarised, light settings) on 16 vCPUs, summing to 35 s.", "r²SCAN+rVV10 relaxation (16 atoms, 288 k-points, 6 steps): 32 s on 16 vCPUs (Intel Xeon).", "r²SCAN+rVV10 single point with band energies (16 atoms, 338 k-points, bands at 116 k-points): 8 s on 16 vCPUs (AMD EPYC).", "r²SCAN+rVV10 single point with density of states (16 atoms, 162 k-points, 1,296-point k-mesh for the density of states): 10 s on 16 vCPUs (AMD EPYC).", "r²SCAN+rVV10+SOC single point with density of states (16 atoms, 162 k-points, 1,296-point k-mesh for the density of states): 92 s on 16 vCPUs (AMD EPYC).", "Together these used 50 vCPU-minutes."]}}